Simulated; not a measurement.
{"formula": "WO3", "space_group": "P-1", "property": "point defect", "of": {"defect": "interstitial Cu"}, "method": {"name": "r²SCAN supercell at one k-point, searched from several starting structures in PBEsol, relaxed in VASP, given its energies by single points in our DFT code, corrected for its size, and set against HSE06's band edges", "program": "VASP 6.6.1 for the supercells' structures, with our DFT code for their energies, our DFT code for the band edges and the permittivity, and pydefect 0.10.1 for the correction", "known_error": "This sort of defect wasn't checked systematically, but donors' levels deeper than 0.1 eV were 0.4 eV from measured ones on average, and anion vacancies' 0.6 eV; formation energies were 0.5 eV off for Schottky and Frenkel pairs, nearly all in halides, and a like calculation of neutral oxygen vacancies was 0.8 eV off. All those tests but the oxygen vacancies' had VASP's energies for the supercells, and not our DFT code's. The cells weren't relaxed again in our DFT code, which would usually change the energies only slightly. A capture's relaxation and emission peak are more sensitive to that."}, "notes": ["Charges from +3 to −1 were calculated, in a supercell of 64 atoms whose images lie 10.5 Å apart. There, at one mean-value k-point, away from Γ, VASP relaxed 14 defect structures with PBEsol, and then, with r²SCAN, the best at each charge that the defect held. A relaxation stops, often at its first step in the second functional, once it is predicted to gain under 4 meV more in the first or 8 meV in the second, and that gain is counted. One that runs out of steps may have up to 50 meV left. The size correction (after Kumagai and Oba) uses a static permittivity of 11 to 79 by axis.", "Where Cu has a partly filled d or f shell, its levels are less sure, since r²SCAN misplaces such a shell.", "The remaining notes are on the crystal's structure and ground state.", "The gap in r²SCAN is typically 20 to 30% too narrow, by our tests."], "caution": "Some of these results are doubtful; see the notes after them.", "values": {"host_band_gap_eV": 2.97, "stable_charges": [3, 2, 1, 0], "further_charges_may_be_stable": true, "transition_levels": [{"charges": "+3/+2", "above_valence_band_eV": 0.77, "below_conduction_band_eV": 2.2}, {"charges": "+2/+1", "above_valence_band_eV": 2.12, "below_conduction_band_eV": 0.85}, {"charges": "+1/0", "above_valence_band_eV": null, "below_conduction_band_eV": null}], "formation_energy_with_fermi_level_at_valence_band_top_eV": {"+3": -4.64, "+2": -3.87, "+1": -1.75, "0": null}, "formation_energy_with_fermi_level_in_mid_gap_eV": -0.9, "growth_for_these_energies": {"favours_the_defect": "most", "chemical_potentials_from_elements_at_0_K_eV": {"Cu": 0.0}, "in_equilibrium_with": ["elemental Cu"]}, "unpaired_electrons": {"+3": 0, "+2": 1, "+1": 0}, "capture_of_a_carrier": {"charge_before": 1, "captures": "hole", "zero_phonon_line_eV": 2.12, "relaxation_energy_eV": 0.89, "mean_phonon_energy_meV": 44, "huang_rhys_factor": 20.4, "classical_barrier_to_nonradiative_capture_eV": 0.43, "emission_peak_if_radiative_eV": 1.23, "emission_width_at_300_K_eV": 0.56}}, "structure": {"cell": {"a": 7.361, "b": 7.525, "c": 7.734, "alpha": 89.02, "beta": 89.31, "gamma": 89.33}, "sites": [["W", "2i", 0.2429, 0.022, 0.284], ["W", "2i", 0.2488, 0.5244, 0.2167], ["W", "2i", 0.2514, 0.5292, 0.7192], ["W", "2i", 0.257, 0.0267, 0.7815], ["O", "2i", -0.0001, 0.9667, 0.2828], ["O", "2i", 0.0019, 0.4663, 0.7805], ["O", "2i", 0.2178, 0.5351, 0.4947], ["O", "2i", 0.2154, 0.0342, 1.0052], ["O", "2i", 0.2169, 0.2586, 0.276], ["O", "2i", 0.214, 0.7588, 0.7693], ["O", "2i", 0.2855, 0.7589, 0.2246], ["O", "2i", 0.2835, 0.2585, 0.731], ["O", "2i", 0.2823, 0.488, 0.9947], ["O", "2i", 0.2843, 0.9871, 0.5054], ["O", "2i", 0.4979, 0.4655, 0.282], ["O", "2i", 0.4996, 0.0331, 0.2153]], "relaxed_in": "r²SCAN", "starting_structure": "a measured one from the Crystallography Open Database"}, "ground_state": {"method": "r²SCAN", "program": "our DFT code", "energy_above_hull_meV_per_atom": 0, "magnetic_order": "none"}, "notes_on_the_results": {"notes": ["Aligned by the mean electrostatic potential, HSE06's valence-band top lies 0.68 eV below r²SCAN's, and its conduction-band bottom 0.29 eV above r²SCAN's, whose gap is 2.00 eV with the supercell's settings. These values leave out spin–orbit coupling, which narrows the ground state's gap by 0.05 eV. Unless it is said below, a deep level stays put while those edges move, so its depth changes by that edge's shift.", "The formation energies and levels are from single points in our DFT code with r²SCAN, at the same k-point, on the structures that VASP relaxed: the perfect cell's and the defect's at charges of +3, +2 and +1. The elements' energies are our DFT code's too, as the chemical potentials are. The structures, the spins, the orbitals that decide which states count, the band masses and the relaxation that follows a capture are VASP's. So are r²SCAN's own gap and band edges above, and the energy by which the perfect crystal traps a carrier, which therefore compares only roughly with the energies here.", "The level (+1/0) isn't settled: at a charge of 0, its electron might trap itself in so polar a crystal, and no distortion that would trap it was calculated. It isn't known whether the defect can turn negative.", "At a charge of +1, it has 4 O at 1.99 to 2.42 Å. At a charge of +2, with one unpaired electron and 62% of the atoms' spin on one Cu, it has 5 O at 1.98 to 2.30 Å. At a charge of +3, it has 4 O at 1.83 to 2.04 Å.", "At a charge of +1 the defect can capture a hole from the valence-band top, which frees 2.12 eV. The atoms then move, by 4.4 amu^½ Å in mass-weighted distance, and give 0.89 eV to phonons, so the emission peaks at 1.23 eV. Of that relaxation, 0.33 eV is the correction for the cell's size, mostly for the ions' polarisation beyond it. The motion and its forces are only those within the cell. By the forces that set off that motion, the phonons' mean energy is 44 meV, and so the Huang–Rhys factor is 20. That makes the band 0.46 eV wide at half its height in the cold, and 0.56 eV at 300 K. The two states' parabolas cross 0.43 eV up, which is the classical barrier to capture without light. Any error in HSE06's gap passes into these energies. Stiff modes rule the phonons' mean energy, so the Huang–Rhys factor is a lower bound. The hole is taken from its band's edge, though by this method it first traps itself in this crystal, by 0.35 eV, which would lower the zero-phonon line by as much. In our tests in GaN, this method's emission peaks were 0.15 to 0.9 eV too low.", "These further numbers aren't settled. With a calculated band mass of 0.52 free-electron masses, a hydrogen-like model would bind the electron at a charge of 0 by under 0.01 eV.", "These numbers aren't settled, and are only for information. With the Fermi level at the valence-band top, the formation energy came out at 1.21 eV or less at a charge of 0. A bound isn't a run's energy, but that of the next charge with a weakly bound carrier added.", "With the Fermi level less than 1.94 eV above the valence-band top its energy is below zero, so it would form until it had pushed the Fermi level back.", "No charge more positive than +3 was calculated, though it may reach one, so a level may be missing, and the formation energy too high. Each charge's spin was chosen in PBEsol, at a k-point that splits degenerate levels, so a higher one may be the true one. Only its likeliest places were calculated, so a lower one may have been missed. Only the nearest neighbours are listed, so longer bonds may be left out. In such a compound of W, HSE06's gap may be too wide as well as too narrow, and the levels' depths err with it. The edges' error also passes into the formation energies of charged states, and of those with a shallow or localised carrier."]}, "run_times": {"this_property": ["Our DFT code, r²SCAN single point, 5 runs: from 16 s (65 atoms, 1 k-point, charged cell) to 41 s (64 atoms, 1 k-point) on 4 vCPUs (Intel Xeon), summing to 2.0 min.", "Our DFT code, HSE06 single point (32 atoms, 3×3×3 k-mesh): 2.1 min on 32 vCPUs (AMD EPYC).", "Our DFT code, r²SCAN single point with band energies (32 atoms, 48 k-points, bands at 4 k-points): 31 s on 16 vCPUs (Intel Xeon).", "Our DFT code, r²SCAN DFPT Γ-point phonons, permittivity and Born charges with their ground state (32 atoms, 36 k-points, further k-points of its own for the field's response): 4.0 min on 16 vCPUs (AMD EPYC).", "pydefect, finite-size charge corrections, 18 runs: 2 to 3 s each on 4 vCPUs (AMD EPYC), summing to 37 s.", "Its runs, timed or not, include those on the perfect crystal, and any on an element, but not those behind its hull of competing phases."]}}